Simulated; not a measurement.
{"formula": "TiCrAs2", "space_group": "P-3m1", "property": "electric field gradients and quadrupole couplings", "method": {"name": "r²SCAN", "program": "dft", "known_error": "In our tests on 74 crystals, none a known magnet or with a U, 83 quadrupole couplings lay typically 10% from the measured ones, but small ones can be far off, and in four salts with nearly degenerate d orbitals Fe's Mössbauer splittings were mostly 1.6 to 3 times too large."}, "notes": ["The gradients are for atoms at rest. Vzz is the tensor's principal value of largest size. A coupling is the size of eQVzz/h, for the isotope's tabulated quadrupole moment Q (Stone, IAEA, INDC(NDS)-0833, 2021).", "The remaining notes are on the crystal's structure and ground state.", "A non-collinear magnetic order, of which none was calculated, may be lower.", "r²SCAN can give a metal moments that are too large, or that the real one lacks, and can choose the wrong order."], "caution": "Some of these results are doubtful; see the notes after them.", "structure": {"cell": {"a": 3.619, "c": 6.014}, "sites": [["Ti", "1a", 0, 0, 0], ["Cr", "1b", 0, 0, 0.5], ["As", "2d", "1/3", "2/3", 0.2593]], "relaxed_in": "r²SCAN", "starting_structure": "a calculated one from the Materials Project"}, "values": {"sites": {"Ti": {"Vzz_1e21_V_per_m2": -3.31, "asymmetry": 0.14, "isotope": "49Ti", "quadrupole_coupling_size_MHz": 19.8, "highest_NQR_line_MHz": 4.22}, "Cr": {"Vzz_1e21_V_per_m2": -1.98, "asymmetry": 0.49, "isotope": "53Cr", "quadrupole_coupling_size_MHz": 7.19, "highest_NQR_line_MHz": 3.73}, "As": {"Vzz_1e21_V_per_m2": 1.84, "asymmetry": 0.8, "isotope": "75As", "quadrupole_coupling_size_MHz": 13.8, "highest_NQR_line_MHz": 7.62}}}, "ground_state": {"method": "r²SCAN", "program": "dft", "energy_above_hull_meV_per_atom": 0, "magnetic_order": "antiferromagnetic"}, "notes_on_the_results": {"notes": ["By Löwdin's projections, As's p orbital along the axis of Vzz holds 1.29 electrons, and the two across it 1.30 each on average. These counts move charge from anions to cations, so they compare only between sites with like neighbours, and to about 0.03 electron. In our tests an imbalance of under 0.2 electron followed the gradient poorly.", "At Ti and Cr, a coarser mesh of k-points may change the gradient by up to a quarter, or by 0.04 × 10²¹ V/m² where it is small.", "The gradients are those of the magnetic state, whose order, uneven filling of the orbitals or slight distortion can give a site a gradient or an asymmetry that the structure's symmetry forbids. Where it makes a site's atoms differ, the largest is given. Vzz runs from +1.11 to +1.84 at As. An NQR line leaves out the hyperfine field of that order, which would split it.", "Where the asymmetry is near 1, Vzz's sign and axis say little.", "The remaining notes are on the crystal's structure and ground state.", "In its magnetic order, a distortion strains the crystal by up to 0.7% and shifts atoms by up to 0.10 Å, which is averaged out in the structure that is given."]}, "run_times": {"this_property": ["r²SCAN single point with electric field gradients, 2 runs (16 atoms, spin-polarised): 47 s (320 k-points) and 93 s (704 k-points) on 16 vCPUs (AMD EPYC).", "r²SCAN single point (16 atoms, 1,152 k-points, spin-polarised): 3.6 min on 16 vCPUs (AMD EPYC).", "Together these used 95 vCPU-minutes."]}}